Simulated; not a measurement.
{"subject": "A step of wet etching: the Y–O bond of Y(OH)F(H₂O)–OY(OH)₂(H₂O), attacked in water by HF, with 3 further water molecules", "context": "The cluster is a free molecule that stands for one site of Y₂O₃, with no lattice to hold it. A metal starts with at most four neighbours here, fewer than it has in many solids, and so may react far more easily than its film. Its levels include its uptake of water, which is taken to be fast, so they aren't like for like with a nonmetal's. It can take up only the case's own few waters, which it shares with any second metal, so it may still have too few. The etchant is met in dilute HF. Clusters and etchants are crossed systematically, so this needn't be a workable etch, and one step's rate isn't a film's etch rate.", "cluster_smiles": "[OH][Y]([OH])(<-[OH2])[O:2][Y:1]([OH])(<-[OH2])[F]", "etchant_smiles": "[FH:3]", "numbered_atoms": "1 is the centre, 2 leaves it, and 3 or an atom like it attacks. Protons on N, O, S and halogens are free to move, so the names are of the starting forms.", "total_charge": 0, "method": {"search": "A learned potential (OrbMol-v2), with a correction for the solvent that we fitted to DFT, searched at random for the complexes, intermediates and saddles, with protons passing directly or by way of the other molecules. It kept only paths on which the named etchant breaks the named bond, though a water may bind the centre too, and which leave the cluster's other bonds whole. So an attack by another of the molecules, on another bond or on a capping group may be faster. It also left out structures with a further bridge to a metal, which can be much lower. Most of that search ran on a quicker network that we taught to copy the potential, which then refined the lowest. A second search tried more of the waters on each metal, and other ways of sharing them and their protons, at the minima and saddles of the likelier paths, and a third did so again at those that then seemed to decide the barrier. DFT converged those that seemed clearly lower, and ωB97M-V chose among them. B3LYP-D4 binds each of a metal's ligands about 10 kJ/mol more weakly than ωB97M-V. That, and its liking for H₃O⁺, were then allowed for in choosing those forms, the paths and the side wells. All structures are closed shells, so no path by way of radicals, or of the solid's own electrons and holes, was searched.", "structures_and_vibrations": "B3LYP-D4 in PySCF, in a C-PCM continuum of water with SMD's radii (but at least 2 Å for metals), then converged the lowest candidates, followed each saddle downhill to both its ends by relaxations in short steps, and gave the vibrations, by differences of its forces. Its basis is def2-SVP on H to F, and def2-TZVP on heavier atoms without the main groups' f functions, with diffuse functions on N, chalcogens and halogens. Every structure, vibration and energy here is from DFT or beyond. ", "energies": "Final energies are single points by PySCF, in the def2-TZVPD basis with density fitting, in SMD's continuum of water at 25 °C, with SMD18's radii for Br and I and at least 2 Å for each metal. Elements past Kr have def2's scalar-relativistic core potentials, and there is no other relativity, no spin–orbit coupling and no counterpoise correction. The second continuum is C-PCM, with 1.2 times the van der Waals radii (1.32 Å for H, and at least 2.4 Å for metals) and no surface tensions. The values in a vacuum are on the same structures. There most ions with two or more negative charges don't bind their last electrons, which only the basis holds in. CCSD(T) is a composite estimate of its basis limit in a vacuum, with ωB97M-V's solvation energy added: Hartree–Fock in quadruple zeta, MP2's correlation extrapolated from triple and quadruple zeta (both by PySCF), and Psi4's DLPNO-CCSD(T) less its local MP2 in triple zeta, with its normal cut-offs, but for a tight one on pairs and looser ones on triples. The bases are jun-cc-pV(n+d)Z for H, B to F and Al to Cl, cc-pwCVnZ for the d block, and aug-cc-pwCVnZ less its highest diffuse shell for the heavier p block, with core potentials from Cu on. The d block's outer cores and the heavier p block's d shells are correlated, and other cores are frozen. On 14 small reactions of ours, the local approximation was 0.014 eV (0.6% of their mean size) from canonical CCSD(T) on average, and at most 0.04 eV (3%), and bound every complex a little too weakly.", "charges_and_bond_orders": "Charges, Wiberg's bond orders (both in intrinsic atomic orbitals) and frontier levels are ωB97M-V's in SMD. Atoms are numbered by their lines in that point's own structure, and angles are in degrees.", "free_energies": "A free energy adds to each method's energy the zero-point and thermal terms of a rigid rotor and harmonic oscillator, with Grimme's free-rotor entropy for soft modes, at 1 mol/L. Each state is the lowest arrangement that was found for it, with no symmetry number or entropy of conformers, so values are for one bond. Changes of conformer and of hydrogen bonds, the moves of protons away from an intermediate's centre or within the reactants' and products' complexes, and a metal's uptake of water are all taken to be fast.", "barriers_and_rates": "The barrier is the largest rise in free energy along the path, from the separate reactants, their complex, or any intermediate that is reached before that rise's top. B3LYP-D4, with estimated thermal terms, judges which minima off the path are so reached. But where such a minimum seemed deep enough to raise the barrier, and its way in lay within about 30 kJ/mol of that top, ωB97M-V at 25 °C settles it for all methods. Every method's barrier is along the path that is lowest by ωB97M-V, which needn't be its own lowest. Rates are Eyring's, with no tunnelling or recrossing. The continuum is that of pure water at 25 °C at every temperature, which is a rough stand-in for a hot or concentrated bath, and its own entropy is counted in the energy. Bringing molecules together costs a gas's entropy here, so a barrier from the separate reactants probably grows too fast with temperature, by roughly 15 kJ/mol in 100 K, and these rates give no reliable activation energy."}, "known_errors": "These calculations missed their check against measurements, in every method. On 31 measured rates of molecules in water, ωB97M-V's barriers are 13 kJ/mol (17%) off on average, which is over a hundredfold in rate. It orders 49 of 53 clearly different pairs of molecules' rates rightly, but its differences are about as far off as the measured ones are large. Against 19 etch rates of Si, Ge and their compounds, each taken as one site's barrier, it's 27 kJ/mol (30%) off, and orders only 16 of 21 clear pairs rightly, so it doesn't predict selectivities. Its 22 activation energies are 30 kJ/mol (51%) too low on average. No molecule tested an oxidation, fluoride's attack on Si, or any bond of Si or Ge but Si–O, and nothing tested HfO₂, ZrO₂, a low-k film or any III–V compound but AlN. For metals, ωB97M-V's barriers are 15 kJ/mol (29%) too low on average for eight exchanges on dissolved Al and Ga. Against nine etch rates of metals' oxides they are 44 (54%) too low, and order only 8 of 14 clear pairs rightly. In our own tests, three new searches in place of the one, with an earlier and less thorough way of following them up, moved 102 barriers by 4 kJ/mol (6%) on average, 13 of them by over 10, and by at most 26. Converging and vibrating the structures again in a triple-zeta basis on every atom moved 21 smaller cases' barriers by 1.2 kJ/mol (1.4%) on average, and by at most 4. The forces leave out the grid's response. Adding it, on a finer grid, moved 34 structures' free energies by 0.3 kJ/mol on average (0.4% of a typical barrier), and by at most 3.", "separate_reactants": {"about": "The zero of every level is the cluster alone at 1 mol/L, and the etchant together with its waters at 1 mol/L, each in the continuum. The cluster's form has OH(Y) and OH(Y)(Y) in place of the named form's O(Y)(Y) and OH₂(Y), since none was found that is clearly lower by ωB97M-V. Its metal has taken up no more water there, so the other levels include any that it then binds.", "cluster": {"centre": "Y6", "centre's_charge": 1.62, "centre's_neighbours": [{"atoms": "Y6–O5", "group": "OH(Y), which leaves", "length_ang": 2.242, "bond_order": 0.48, "charge": -0.84, "hydrogen_bonds_accepted": 0}, {"atoms": "Y6–O7", "group": "OH", "length_ang": 2.193, "bond_order": 0.57, "charge": -0.89, "hydrogen_bonds_accepted": 1, "angle_from_the_leaving_atom": 101}, {"atoms": "Y6–O8", "group": "OH", "length_ang": 2.134, "bond_order": 0.74, "charge": -0.95, "hydrogen_bonds_accepted": 0, "angle_from_the_leaving_atom": 110}, {"atoms": "Y6–F9", "group": "F", "length_ang": 2.104, "bond_order": 0.61, "charge": -0.65, "hydrogen_bonds_accepted": 0, "angle_from_the_leaving_atom": 111}], "highest_filled_eV": -10.507, "lowest_empty_eV": 0.458}, "etchant_with_its_waters": {"molecules": "HF + 3 H₂O", "highest_filled_eV": -11.694}}, "mechanism": "binding first: the metal takes a new group, beside its waters or in place of one, and the bond breaks afterwards", "lowest_path_found": [{"point": "the reactants' complex", "molecules": "Y₂H₁₄O₉F⁺ + F⁻", "free_energy_at_25_C_kJ_per_mol": {"ωB97M-V": -106.6, "PBE0-D3(BJ)": -88.4, "r²SCAN-D4": -105.1, "LC-ωPBE-D3(BJ)": -99.6, "ωB97M-V in C-PCM": -147.9}, "energy_without_thermal_terms_by_ωB97M-V_kJ_per_mol": -187.1, "centre": "Y6", "centre's_charge": 1.58, "centre's_neighbours": [{"atoms": "Y6–O5", "group": "OH(Y), which leaves", "length_ang": 2.241, "bond_order": 0.47, "charge": -0.84, "hydrogen_bonds_accepted": 0}, {"atoms": "Y6–O7", "group": "OH₂", "length_ang": 2.364, "bond_order": 0.35, "charge": -0.73, "hydrogen_bonds_accepted": 0, "angle_from_the_leaving_atom": 83}, {"atoms": "Y6–O8", "group": "OH₂", "length_ang": 2.358, "bond_order": 0.34, "charge": -0.75, "hydrogen_bonds_accepted": 0, "angle_from_the_leaving_atom": 80}, {"atoms": "Y6–F9", "group": "F", "length_ang": 2.104, "bond_order": 0.64, "charge": -0.63, "hydrogen_bonds_accepted": 0, "angle_from_the_leaving_atom": 128}, {"atoms": "Y6–O12", "group": "OH", "length_ang": 2.184, "bond_order": 0.59, "charge": -0.93, "hydrogen_bonds_accepted": 1, "angle_from_the_leaving_atom": 113}]}, {"point": "saddle 1", "what": "Between the two ends of its descents, Y6–F10 forms.", "unstable_mode_per_cm": "106i", "that_mode_mostly_changes": ["Y6–F10"], "free_energy_at_25_C_kJ_per_mol": {"ωB97M-V": -91.7, "PBE0-D3(BJ)": -71.5, "r²SCAN-D4": -90.5, "LC-ωPBE-D3(BJ)": -83.9, "ωB97M-V in C-PCM": -136.5}, "energy_without_thermal_terms_by_ωB97M-V_kJ_per_mol": -166.1, "centre": "Y6", "centre's_charge": 1.55, "centre's_neighbours": [{"atoms": "Y6–O5", "group": "OH(Y), which leaves", "length_ang": 2.247, "bond_order": 0.47, "charge": -0.84, "hydrogen_bonds_accepted": 0}, {"atoms": "Y6–O7", "group": "OH₂", "length_ang": 2.359, "bond_order": 0.35, "charge": -0.74, "hydrogen_bonds_accepted": 0, "angle_from_the_leaving_atom": 78}, {"atoms": "Y6–O8", "group": "OH₂", "length_ang": 2.388, "bond_order": 0.32, "charge": -0.75, "hydrogen_bonds_accepted": 0, "angle_from_the_leaving_atom": 87}, {"atoms": "Y6–F9", "group": "F", "length_ang": 2.106, "bond_order": 0.63, "charge": -0.64, "hydrogen_bonds_accepted": 0, "angle_from_the_leaving_atom": 132}, {"atoms": "Y6–F10", "group": "F", "length_ang": 3.036, "bond_order": 0.1, "charge": -0.7, "hydrogen_bonds_accepted": 2, "angle_from_the_leaving_atom": 72}, {"atoms": "Y6–O12", "group": "OH", "length_ang": 2.18, "bond_order": 0.59, "charge": -0.91, "hydrogen_bonds_accepted": 1, "angle_from_the_leaving_atom": 112}]}, {"point": "intermediate 1", "what": "an intermediate with the bond whole, and a new group other than water on the metal", "molecules": "Y₂H₁₄O₉F₂", "free_energy_at_25_C_kJ_per_mol": {"ωB97M-V": -135.7, "PBE0-D3(BJ)": -105.7, "r²SCAN-D4": -127.7, "LC-ωPBE-D3(BJ)": -124.0, "ωB97M-V in C-PCM": -197.4}, "energy_without_thermal_terms_by_ωB97M-V_kJ_per_mol": -208.4, "centre": "Y6", "centre's_charge": 1.44, "centre's_neighbours": [{"atoms": "Y6–O5", "group": "OH(Y), which leaves", "length_ang": 2.301, "bond_order": 0.41, "charge": -0.85, "hydrogen_bonds_accepted": 0}, {"atoms": "Y6–O3", "group": "OH", "length_ang": 2.257, "bond_order": 0.49, "charge": -0.87, "hydrogen_bonds_accepted": 2, "angle_from_the_leaving_atom": 87}, {"atoms": "Y6–O8", "group": "OH₂", "length_ang": 2.467, "bond_order": 0.27, "charge": -0.7, "hydrogen_bonds_accepted": 0, "angle_from_the_leaving_atom": 89}, {"atoms": "Y6–F9", "group": "F", "length_ang": 2.143, "bond_order": 0.57, "charge": -0.67, "hydrogen_bonds_accepted": 0, "angle_from_the_leaving_atom": 163}, {"atoms": "Y6–F10", "group": "F", "length_ang": 2.126, "bond_order": 0.59, "charge": -0.66, "hydrogen_bonds_accepted": 0, "angle_from_the_leaving_atom": 97}, {"atoms": "Y6–O12", "group": "OH₂", "length_ang": 2.412, "bond_order": 0.3, "charge": -0.75, "hydrogen_bonds_accepted": 0, "angle_from_the_leaving_atom": 78}]}, {"point": "saddle 2", "what": "Between the two ends of its descents, Y6–O5 breaks.", "unstable_mode_per_cm": "82i", "that_mode_mostly_changes": ["O5–Y6"], "free_energy_at_25_C_kJ_per_mol": {"ωB97M-V": -99.1, "PBE0-D3(BJ)": -81.2, "r²SCAN-D4": -98.4, "LC-ωPBE-D3(BJ)": -94.1, "ωB97M-V in C-PCM": -158.8}, "energy_without_thermal_terms_by_ωB97M-V_kJ_per_mol": -159.9, "centre": "Y6", "centre's_charge": 1.54, "centre's_neighbours": [{"atoms": "Y6–O5", "group": "OH(Y), which leaves", "length_ang": 3.221, "bond_order": 0.08, "charge": -0.85, "hydrogen_bonds_accepted": 1}, {"atoms": "Y6–O7", "group": "OH₂", "length_ang": 2.374, "bond_order": 0.32, "charge": -0.76, "hydrogen_bonds_accepted": 0, "angle_from_the_leaving_atom": 83}, {"atoms": "Y6–O8", "group": "OH₂", "length_ang": 2.381, "bond_order": 0.31, "charge": -0.77, "hydrogen_bonds_accepted": 0, "angle_from_the_leaving_atom": 51}, {"atoms": "Y6–F9", "group": "F", "length_ang": 2.099, "bond_order": 0.63, "charge": -0.64, "hydrogen_bonds_accepted": 0, "angle_from_the_leaving_atom": 168}, {"atoms": "Y6–F10", "group": "F", "length_ang": 2.12, "bond_order": 0.59, "charge": -0.66, "hydrogen_bonds_accepted": 0, "angle_from_the_leaving_atom": 83}, {"atoms": "Y6–O12", "group": "OH", "length_ang": 2.198, "bond_order": 0.56, "charge": -0.9, "hydrogen_bonds_accepted": 1, "angle_from_the_leaving_atom": 83}]}, {"point": "the products' complex", "molecules": "YH₇O₄F₂ + YH₇O₅", "free_energy_at_25_C_kJ_per_mol": {"ωB97M-V": -104.2, "PBE0-D3(BJ)": -89.2, "r²SCAN-D4": -104.7, "LC-ωPBE-D3(BJ)": -99.8, "ωB97M-V in C-PCM": -148.3}, "energy_without_thermal_terms_by_ωB97M-V_kJ_per_mol": -175.8, "centre": "Y6", "centre's_charge": 1.47, "centre's_neighbours": [{"atoms": "Y6–O5", "group": "OH₂(Y), which leaves", "length_ang": 4.01, "bond_order": 0, "charge": -0.74, "hydrogen_bonds_accepted": 0}, {"atoms": "Y6–O7", "group": "OH", "length_ang": 2.242, "bond_order": 0.5, "charge": -0.85, "hydrogen_bonds_accepted": 2}, {"atoms": "Y6–O8", "group": "OH₂", "length_ang": 2.385, "bond_order": 0.32, "charge": -0.75, "hydrogen_bonds_accepted": 0}, {"atoms": "Y6–F9", "group": "F", "length_ang": 2.122, "bond_order": 0.59, "charge": -0.66, "hydrogen_bonds_accepted": 0}, {"atoms": "Y6–F10", "group": "F", "length_ang": 2.125, "bond_order": 0.59, "charge": -0.66, "hydrogen_bonds_accepted": 0}, {"atoms": "Y6–O11", "group": "OH₂", "length_ang": 2.463, "bond_order": 0.27, "charge": -0.7, "hydrogen_bonds_accepted": 0}, {"atoms": "Y6–O12", "group": "OH₂", "length_ang": 2.38, "bond_order": 0.32, "charge": -0.75, "hydrogen_bonds_accepted": 0}], "imaginary_modes_counted_as_real_per_cm": ["82i"]}], "barrier": {"at_25_C_kJ_per_mol": {"ωB97M-V": 36.7, "PBE0-D3(BJ)": 24.4, "r²SCAN-D4": 29.3, "LC-ωPBE-D3(BJ)": 29.9, "ωB97M-V in C-PCM": 49.1}, "range_over_the_methods_kJ_per_mol": 24.7, "that_range_as_percent_of_ωB97M-V's_barrier": 67, "by_ωB97M-V_it_runs": "from intermediate 1 to saddle 2", "its_parts_by_ωB97M-V_kJ_per_mol": {"energy_in_a_vacuum": 79.3, "the_continuum": -30.8, "zero_point_energy": -10.1, "thermal_enthalpy": -0.2, "minus_T_times_entropy": -1.5}, "the_same_rise_by_the_structures'_B3LYP-D4_kJ_per_mol": 27.1}, "rates": [{"celsius": 25, "barrier_by_ωB97M-V_kJ_per_mol": 36.7, "log10_of_the_rate_per_second_with_1_mol_per_L_of_etchant": {"ωB97M-V": 6.4, "PBE0-D3(BJ)": 8.5, "r²SCAN-D4": 7.7, "LC-ωPBE-D3(BJ)": 7.6, "ωB97M-V in C-PCM": 4.2}}, {"celsius": 80, "barrier_by_ωB97M-V_kJ_per_mol": 36.8, "log10_of_the_rate_per_second_with_1_mol_per_L_of_etchant": {"ωB97M-V": 7.4, "PBE0-D3(BJ)": 9.2, "r²SCAN-D4": 8.5, "LC-ωPBE-D3(BJ)": 8.4, "ωB97M-V in C-PCM": 5.5}}], "net_reaction": {"about": "That bond's reaction with the neutral reagent, between separate molecules in the continuum with no explicit water, each at 1 mol/L but for water, which is pure. The form of [OH][Y]([OH])(<-[OH2])[O][Y]([OH])(<-[OH2])[F] that is used has OH(Y) and OH(Y)(Y) in place of the named form's O(Y)(Y) and OH₂(Y), since none was found that is clearly lower by ωB97M-V. Against eight measured equilibria, ωB97M-V's net reactions are 28 kJ/mol (109%) too favourable for the four in which HF replaces a borate's OH, and 6 (47%) off on average for the rest. Against the NBS tables (Wagman et al., J. Phys. Chem. Ref. Data 11, Suppl. 2, 1982), ωB97M-V in SMD hydrates a lone HF 14 kJ/mol (43%) too weakly, and a water 4 kJ/mol (16%) too strongly, which by itself makes the side with HF too high.", "smiles": "F + [OH][Y]([OH])(<-[OH2])[O][Y]([OH])(<-[OH2])[F] >> [OH][Y](<-[OH2])([F])[F] + [OH][Y]([OH])([OH])<-[OH2]", "free_energy_at_25_C_kJ_per_mol": {"ωB97M-V": -32.6, "PBE0-D3(BJ)": -25.9, "r²SCAN-D4": -29.9, "LC-ωPBE-D3(BJ)": -32.0, "CCSD(T)": -30.9, "ωB97M-V in C-PCM": -18.8}, "energy_without_thermal_terms_by_ωB97M-V_kJ_per_mol": -14.5}, "other_saddles_or_held_points": {"about": "These are the structures' own B3LYP-D4 energies, with no thermal terms, above the reactants' complex. None is on the paths above.", "list": [{"between": ["intermediate 1", "an intermediate with the bond whole, and a new group other than water on the metal"], "is_a_saddle": true, "energy_kJ_per_mol": 20.3, "changing_bonds_ang": ["O–H 1.03", "O–H 1.20", "O–H 1.22", "O–H 1.55"]}, {"between": ["the products' complex", "an intermediate with the bond whole, and a new group other than water on the metal"], "is_a_saddle": true, "energy_kJ_per_mol": 20.8, "changing_bonds_ang": ["O–Y 2.88"]}]}, "starts_in_the_search": 10437, "series": ["M(OH)F(H₂O)–OM(OH)₂(H₂O), in which what changes is the element M", "Y(OH)F(H₂O)–OY(OH)₂(H₂O) with each etchant"], "structures_ang": {"the separate cluster": ["O 0.998 -3.219 0.296", "Y 0.105 -1.608 -0.771", "O -1.056 -2.201 -2.450", "O 1.674 0.009 -1.302", "O -1.166 -0.348 0.561", "Y -0.791 1.825 0.968", "O 1.219 2.051 0.122", "O -0.811 2.196 3.070", "F -2.149 3.045 -0.077", "H 1.009 -4.166 0.102", "H -1.150 -3.060 -2.882", "H 1.545 0.882 -0.743", "H 1.807 0.273 -2.225", "H 1.986 2.335 0.639", "H -1.369 2.773 3.607", "H -1.850 -0.788 1.087"], "the reactants' complex": ["O 3.289 -0.195 0.934", "Y 1.289 0.817 0.013", "O 2.328 2.651 -0.183", "O 1.496 -0.048 -2.025", "O -0.868 1.335 -0.473", "Y -2.240 -0.283 -1.193", "O -2.965 -0.290 1.056", "O -0.818 -0.108 -3.066", "F -4.095 -0.064 -2.162", "F -1.084 -0.581 2.714", "O 0.479 -1.359 0.723", "O -1.426 -2.285 -0.880", "O 0.552 1.320 2.269", "H 3.969 0.358 1.350", "H 2.878 3.439 -0.177", "H 2.177 0.283 -2.627", "H -0.152 -1.803 0.079", "H -2.240 -0.410 1.758", "H -1.264 2.029 0.073", "H -0.870 -0.829 -3.712", "H -0.080 -1.200 1.527", "H 0.162 -0.093 -2.714", "H -3.695 -0.876 1.310", "H -1.139 -2.834 -1.623", "H 3.208 -0.983 1.496", "H 1.215 1.390 2.972", "H -0.107 0.618 2.562"], "saddle 1": ["O 1.411 -1.342 -0.231", "Y 1.214 0.999 0.413", "O 1.672 2.926 1.164", "O 1.508 1.276 -1.779", "O -1.024 1.197 0.069", "Y -2.070 -0.462 -1.026", "O -0.718 0.457 -2.727", "O -3.710 -0.417 0.709", "F -3.648 -0.447 -2.420", "F -1.743 -1.335 1.864", "O 3.415 0.344 1.202", "O -0.888 -2.294 -1.021", "O 0.367 -0.080 2.381", "H 2.060 -1.498 -0.933", "H 2.145 3.677 1.536", "H 1.717 2.161 -2.109", "H 3.873 0.872 1.875", "H -0.561 -0.079 -3.519", "H -1.513 1.539 0.832", "H -4.480 -1.003 0.648", "H 3.614 -0.583 1.409", "H -3.064 -0.828 1.377", "H 0.207 0.797 -2.405", "H -0.804 -2.834 -1.819", "H 0.547 -1.766 -0.559", "H 0.959 -0.672 2.867", "H -0.487 -0.606 2.204"], "intermediate 1": ["O 1.853 -3.056 -0.413", "Y 1.334 -1.051 0.025", "O -0.179 1.969 -1.287", "O 1.541 0.148 -2.088", "O -0.798 -1.052 -0.721", "Y -2.025 0.889 -0.566", "O 3.725 -0.661 0.271", "O -3.975 -0.446 0.142", "F -2.954 2.665 0.190", "F -2.999 0.725 -2.449", "O 1.475 1.327 0.633", "O -1.510 0.427 1.745", "O 0.566 -1.083 2.105", "H 2.319 -3.887 -0.545", "H -0.212 2.871 -1.634", "H 1.100 1.513 1.507", "H 0.846 1.751 -0.033", "H 2.405 0.537 -2.289", "H -0.928 -1.498 -1.570", "H -4.159 -0.505 1.093", "H 4.318 -1.387 0.518", "H -4.835 -0.290 -0.280", "H 4.044 0.119 0.752", "H 0.908 0.924 -1.956", "H -1.490 1.155 2.383", "H -0.710 -0.174 1.957", "H 0.339 -1.930 2.511"], "saddle 2": ["O 3.133 -0.513 -1.476", "Y 1.469 -0.093 -0.170", "O 0.425 -2.040 -0.143", "O 3.002 -0.710 1.651", "O -0.041 0.804 -1.526", "Y -3.011 0.261 -0.405", "O -2.074 -1.832 0.207", "O -2.031 -0.396 -2.474", "F -4.967 -0.385 0.000", "F -3.443 2.106 -1.355", "O 2.448 2.142 0.159", "O -2.162 1.097 1.442", "O 0.316 0.626 1.772", "H 4.090 -0.597 -1.392", "H 0.679 -2.810 -0.669", "H 3.668 -1.389 1.457", "H 1.882 2.846 0.515", "H -1.052 -1.961 0.068", "H 0.026 1.712 -1.851", "H -1.123 0.047 -2.238", "H 2.918 2.543 -0.590", "H -1.859 -1.342 -2.591", "H -2.275 -2.158 1.097", "H 2.625 -0.957 2.511", "H -0.695 0.827 1.677", "H -2.383 2.000 1.709", "H 0.436 0.171 2.618"], "the products' complex": ["O 0.702 -2.541 0.471", "Y 2.199 -0.992 -0.003", "O 4.180 -1.784 0.094", "O 1.787 0.122 1.859", "O 2.158 1.238 -0.910", "Y -1.819 1.024 -0.442", "O -0.207 1.054 -2.000", "O -1.505 -1.276 0.108", "F -3.450 0.472 -1.683", "F -2.149 3.123 -0.508", "O -3.506 0.916 1.349", "O -0.436 1.327 1.470", "O 1.128 -1.163 -2.146", "H 0.717 -2.934 1.355", "H 4.508 -2.671 0.293", "H 1.778 -0.353 2.702", "H -4.392 1.270 1.174", "H -3.249 1.278 2.212", "H 2.239 1.947 -0.254", "H -0.640 -1.807 0.271", "H 1.249 1.350 -1.344", "H -2.160 -1.908 -0.221", "H -0.343 1.538 -2.826", "H -0.328 2.233 1.795", "H 0.457 0.843 1.656", "H 0.570 -1.949 -2.254", "H 0.512 -0.359 -2.218"]}, "run_times": ["search by a learned potential (OrbMol-v2) plus a model of solvation (27 atoms): 928 s on 32 vCPUs (AMD EPYC).", "convergence of saddles, with the descents to their ends, by B3LYP-D4 in C-PCM water, in PySCF, 7 runs (27 atoms): 471 to 1,403 s each on 16 vCPUs (AMD EPYC, Intel Xeon).", "relaxation of the lowest candidates by B3LYP-D4 in C-PCM water, in PySCF, 6 runs (27 atoms): 268 to 718 s each on 16 vCPUs (AMD EPYC, Intel Xeon).", "search by a learned potential (OrbMol-v2) plus a model of solvation, 7 runs (11 to 27 atoms): 84 to 1,720 s each on 16 vCPUs (AMD EPYC, Intel Xeon).", "vibrations by B3LYP-D4 in C-PCM water, in PySCF, 6 runs (27 atoms): 521 to 987 s each on 32 vCPUs (AMD EPYC, Intel Xeon).", "def2-TZVPD single points in PySCF, in four functionals in SMD water, and in ωB97M-V also in C-PCM and a vacuum, 11 runs (27 atoms): 766 to 1,051 s each on 8 vCPUs (AMD EPYC, Intel Xeon).", "relaxation of the lowest candidates by B3LYP-D4 in C-PCM water, in PySCF, 2 runs (16 atoms): 291 to 478 s each on 8 vCPUs (AMD EPYC).", "vibrations by B3LYP-D4 in C-PCM water, in PySCF, 2 runs (16 atoms): 281 to 327 s each on 16 vCPUs (AMD EPYC, Intel Xeon).", "def2-TZVPD single points in PySCF, in four functionals in SMD water, and in ωB97M-V also in C-PCM and a vacuum, 7 runs (2 to 16 atoms): 11 to 558 s each on 4 vCPUs (AMD EPYC, Intel Xeon).", "relaxation of the lowest candidates by B3LYP-D4 in C-PCM water, in PySCF, 8 runs (2 to 11 atoms): 12 to 191 s each on 4 vCPUs (AMD EPYC, Intel Xeon).", "vibrations by B3LYP-D4 in C-PCM water, in PySCF, 5 runs (2 to 11 atoms): 7 to 194 s each on 4 vCPUs (AMD EPYC, Intel Xeon).", "search by a learned potential (OrbMol-v2) plus a model of solvation, 3 runs (2 to 10 atoms): 11 to 288 s each on 4 vCPUs (AMD EPYC)."]}